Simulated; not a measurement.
{"formula": "Y4C3", "space_group": "I-43d", "property": "Raman spectrum", "method": {"name": "harmonic modes at Γ, from force constants, Born charges and Raman tensors by perturbation theory in r²SCAN, with Placzek's formula for a powder's areas at 532 nm and 300 K, off resonance", "program": "The DFT code, with our own scripts for the modes, their symmetries and their areas", "known_error": "In our tests on 40 insulators, half of 110 measured Raman lines were met within 1.4%, and nine in ten within 7%; the line of largest area was the one that is measured strongest in 8 of 10 crystals (whose spectra we took from memory), and no efficiency was set against a measured one."}, "notes": ["Strongest means of largest area. Widths aren't calculated, and a narrow line may stand taller.", "Only a few kinds of bond are examined in naming a mode's motion, so it may also stretch others.", "The remaining notes are on the crystal's structure and ground state.", "In an intermetallic compound, boride, carbide or silicide of a transition metal, the gap in r²SCAN can be too wide as well as too narrow."], "caution": "Some of these results are doubtful; see the notes after them.", "structure": {"cell": {"a": 7.879}, "sites": [["Y", "16c", 0.0447, 0.0447, 0.0447], ["C", "12a", 0.375, 0, 0.25]], "relaxed_in": "r²SCAN", "starting_structure": "a calculated one from the Alexandria database"}, "values": {"lines_allowed_by_symmetry": 9, "strongest_line_cm-1": 128, "strongest_line_percent_of_area": 55, "strongest_line_efficiency_1e-9_per_cm_per_sr": 27000, "total_efficiency_1e-9_per_cm_per_sr": 49000, "lines": [{"frequency_cm-1": 73, "symmetry": "T2", "area_percent_of_strongest": 16, "kinetic_energy_and_motion": "Y 70%, C 30%"}, {"frequency_cm-1": 98, "symmetry": "E", "area_percent_of_strongest": 31, "kinetic_energy_and_motion": "Y 73%, C 27%"}, {"frequency_cm-1": 121, "symmetry": "T2", "area_percent_of_strongest": 2, "kinetic_energy_and_motion": "Y 95%"}, {"frequency_cm-1": 128, "symmetry": "A1", "area_percent_of_strongest": 100, "kinetic_energy_and_motion": "Y 100%"}, {"frequency_cm-1": 237, "symmetry": "E", "area_percent_of_strongest": 7, "kinetic_energy_and_motion": "Y 86%"}, {"frequency_cm-1": 250, "symmetry": "T2", "area_percent_of_strongest": 5, "kinetic_energy_and_motion": "C 64%, Y 36%"}, {"frequency_cm-1": 306, "symmetry": "E", "area_percent_of_strongest": 13, "kinetic_energy_and_motion": "C 59%, Y 41%"}, {"frequency_cm-1": 418, "symmetry": "T2", "area_percent_of_strongest": 3, "kinetic_energy_and_motion": "C 94%; stretches Y–C"}, {"frequency_cm-1": 523, "symmetry": "T2", "area_percent_of_strongest": 5, "kinetic_energy_and_motion": "C 98%; stretches Y–C"}], "optical_modes_by_where_symmetry_allows_them": {"Raman": "A1 + 3E", "Raman and infrared": "5T2", "neither Raman nor infrared": "2A2 + 5T1"}, "mean_electronic_permittivity": 13.75}, "ground_state": {"method": "r²SCAN", "program": "dft", "energy_above_hull_meV_per_atom": 52, "magnetic_order": "none"}, "notes_on_the_results": {"notes": ["In the vibration at 128 cm⁻¹, with the largest move of an atom taken as 0.1 Å, the first-order changes of length include +0.05 Å for Y–C (2.43 Å long).", "With a least direct gap of only 0.80 eV in r²SCAN, the Raman strengths are rough, and in our test a gap of 1.2 eV gave ZnO the wrong strongest line. They grow fast as a gap narrows, so any error in the gap shows in them, and a laser of 2.33 eV that is near the real gap, or above it, gives other strengths, by resonance.", "Polar modes are given at their transverse frequencies, with only the Raman area that is scattered within about 15 cm⁻¹ of those. Their longitudinal and oblique waves scatter at other frequencies, up to 583 cm⁻¹, and are left out of the lines, the total and the shares.", "A separate calculation of its harmonic spectrum, by frozen waves, found no imaginary mode at its own wavevectors."]}, "run_times": {"this_property": ["r²SCAN DFPT Γ-point phonons, permittivity and Born charges with their ground state (14 atoms, 6×6×6 k-mesh, further k-points of its own for the field's response): 86 s on 16 vCPUs (AMD EPYC).", "r²SCAN DFPT Γ-point phonons with their ground state (14 atoms, 9×9×9 k-mesh): 2.0 min on 16 vCPUs (AMD EPYC).", "r²SCAN DFPT Raman tensors and χ⁽²⁾ with their ground state (14 atoms, 4×4×4 k-mesh, 10×10×10 k-mesh for the density and further k-points of its own for the field's response): 7.3 min on 16 vCPUs (AMD EPYC).", "Together these used 2.9 vCPU-hours."]}}